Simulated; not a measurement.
{"property": "capture of carriers at a defect's level", "host": "4H-SiC", "formula": "SiC", "space_group": "P6_3mc", "defect": "C on a site of Si next to Ga on a site of Si", "symbol": "C_Si–Ga_Si", "level": "(0/-1)", "lies_on": "the hexagonal site of Si and the quasi-cubic site of Si", "series": ["Capture at the levels of C_Si–Ga_Si in 4H-SiC", "Capture at the (0/-1) level of C_Si in 4H-SiC, alone and with a neighbouring defect", "Capture at the (0/-1) level of Ga_Si in 4H-SiC, alone and with a neighbouring defect"], "method": "Every value is calculated by DFT, and not measured, in our plane-wave PAW DFT code. Each is under its method's name: the screened hybrid HSE06; DD-r²SCAN, which is r²SCAN with a share of 1/ε∞ = 0.151 of unscreened exact exchange; the middle-range hybrid HISS; or plain r²SCAN, whose gap is too narrow. The cell has 160 sites, on r²SCAN's lattice, with a shifted 2×2×2 k-mesh and smooth cutoffs centred on 390 eV (HSE06, DD-r²SCAN, HISS and r²SCAN). Each charge's start came from a search of many sites, shapes and spins in r²SCAN and HSE06, on an earlier build. HSE06 relaxed those starts. To find two states that a downhill path joins, one charge's structure is then given the other charge and relaxed. Each method relaxed both states at those spins, and followed each along the line through the minima, with closed shells kept unpolarised. Lower electronic states were searched for at both minima's structures, and not at the other points. The points take a looser SCF tolerance than the default, which moved a test's energy by under 0.2 meV. Where the carrier leaves its orbital on the defect, the difference of the two curves is extended as a straight line. Levels have Kumagai and Oba's correction (Phys. Rev. B 89, 195205), and count from that method's own band edges. The ions beyond the cell are added, as a second vibration that a point charge displaces, to the relaxation energies, Huang–Rhys factors, light, barriers and cross-sections. Cross-sections follow Alkauskas, Yan and Van de Walle (Phys. Rev. B 90, 075202), on each method's anharmonic curves. All take HSE06's electron–phonon coupling with the bands within 26 meV of the edge, uncorrected for the cell's charge, and a point charge's Sommerfeld factor at HSE06's harmonic mean mass. That analysis is by our own code. There is no spin–orbit coupling, dispersion term, vibrational entropy or narrowing of the gap by vibrations.", "lab_check": {"result": "This kind missed most of the marks that were set before it was compared with measurements. Only its levels passed. The figures are HSE06's, mostly for Si, Ge and GaN, and no gate oxide or silicon nitride was checked.", "levels": "Passed in HSE06 and DD-r²SCAN, and missed in the other two. 55 of 57 were found, and missed by 0.13 eV on average (10% of the gap), and by up to 0.67. DD-r²SCAN's missed by 0.13, HISS's by 0.18 and r²SCAN's by 0.28. Differences within a host missed by 0.14 eV, which is 90% of their mean size, though those over 0.2 eV had the right sign in 93% of pairs. The only three in oxides (Ga₂O₃ and ZnO) were all about 0.4 eV too shallow (34 to 71% of their depth). HSE06's gaps of GaN and AlN are 8% too narrow, and the other hybrids' 5 to 16% too wide. Oxides' gaps may be further off.", "relaxation_energies": "Missed. 20 were too large by 0.17 eV on average (53% of the measured mean), as an offset and not a factor, and the other hybrids' were larger still. In GaN about 0.07 eV of that comes from how the measured ones are defined. Changes within a host were good to 28%, and those over 0.1 eV had the right sign in 96% of pairs. Ten phonon energies were 37% too low, largely as they leave out the ions beyond the cell.", "light": "Missed. All 16 energies were too low, by 0.45 eV on average (17%; DD-r²SCAN's missed by 12% and HISS's by 11%) and by up to 1.3 in ZnO, though changes over 0.2 eV within a host all had the right sign. Ten widths in GaN were within 11% on average, but their order was unreliable.", "cross_sections": "Missed badly. 30 of 44 got a value. The 16 that release under three times their relaxation energy were off by a median factor of 10, and by up to 10⁵. The other 14 were off by a median factor of about 6,000, and by up to 10¹⁰ or more, nearly all too low, as were all 7 at attractive centres.", "barriers": "Missed. The cross-sections' own had a value for only 11, which missed by 0.02 eV on average, or as much as their size. Of the 16 classical barriers on the curves, 8 were under 0.1 eV, and the rest were 0.12 to 2.3 eV. So a high barrier or a small cross-section here doesn't show that the real capture is slow."}, "known_error": "A random sample, of 69 levels of 25 defects, was repeated in HSE06 in a cell about twice as large, at one k-point. In gaps over 2 eV the levels moved by 0.3% of the gap on average, the relaxation energies by 1.5% of their mean and the barriers by 5% of theirs. In narrower gaps those were 1.3%, 7% and 27%, the last mostly in a few cases. Cross-sections typically moved under twofold, but at worst by over 10⁵ (in Ge). By the later, fuller set of those repeats, about one in nine distances between the minima, and one in seven Huang–Rhys factors, moved by 10% or more. Searching 26 crossings in all coordinates changed their barriers by about 20% of their mean, and lowered 5 by over 0.1 eV. In a small cell, VASP's HSE06 repeated 172 sums of the two relaxation energies to 0.3% of their mean in the wider gaps, and to 0.5% in the narrower. In one more it ended in another electronic state, and was 55% higher. A barrier that rests on an extended curve is rough. Searching 61 defects again, with three times the random moves, found a lower state at 7 of their 183 stable charges (4%).", "definitions": "Q is the mass-weighted distance along the straight line from the higher charge's minimum (x = 0) to the lower's (x = 1). A charge's relaxation energy is its energy at the other's structure above its own minimum. Its phonon energy is from the cell's curvature along Q about that minimum, and its Huang–Rhys factor counts the phonons in its relaxation. A barrier on the curves is the least classical energy at which the two states meet, with the carrier at its band's edge. Tunnelling or a crossing off the line can make a real activation energy far lower, and a repulsive centre's field adds to it. Marcus's is (released − λ)²/4λ, for the mean relaxation energy λ, where the two are within twofold. A capture is inverted if it releases more than the final charge's relaxation energy. Light's energies are vertical ones, between the level and that band's edge. They're given where they lie in the gap and both charges keep the carrier on the defect, and don't show that it glows. A width is at half height, for a Gaussian. It takes one vibration along the line for all those in the cell, and so is narrower than they would give wherever soft and stiff ones both take part. A cross-section is for direct capture by many phonons alone, into one final structure, and is the coefficient over √(3kT/m), with the density-of-states mass. It leaves out capture through excited or hydrogen-like states, other vibrations, Auger capture and light, so a real one can be far larger. The carrier is taken to be in its band, though many oxides trap holes by themselves. A host's atom between the sites, with an empty site beside it, has sometimes just swung aside by about 1 Å, with its bonds whole. A small v is a vacancy.", "band_gap_eV": {"HSE06": 3.14, "DD-r²SCAN": 3.5, "HISS": 3.68, "r²SCAN": 2.61}, "level_above_valence_band_eV": {"HSE06": 0.46, "DD-r²SCAN": 0.62, "HISS": 0.7, "r²SCAN": 0.23}, "distance_between_the_minima_u½Å": {"HSE06": 1.12, "DD-r²SCAN": 1.18, "HISS": 1.46, "r²SCAN": 0.67}, "longest_move_of_an_atom_Å": {"HSE06": 0.11, "DD-r²SCAN": 0.12, "HISS": 0.15, "r²SCAN": 0.06}, "part_of_each_relaxation_energy_from_ions_beyond_the_cell_eV": 0.09, "states": [{"charge": 0, "net_spin_μB": 1, "structure_in_HSE06": "One C lies on a 4-fold site of Si, with 4 C at 1.59 to 1.68 Å. One Ga lies on a 4-fold site of Si, with 4 C at 1.97 to 2.22 Å. Those two atoms are 3.15 Å apart.", "relaxation_energy_eV": {"HSE06": 0.31, "DD-r²SCAN": 0.33, "HISS": 0.48, "r²SCAN": 0.14}, "phonon_energy_meV": {"HSE06": 41, "DD-r²SCAN": 41, "HISS": 39, "r²SCAN": 38}, "Huang_Rhys_factor": {"HSE06": 6.2, "DD-r²SCAN": 6.7, "HISS": 11.0, "r²SCAN": 2.1}}, {"charge": -1, "net_spin_μB": 0, "structure_in_HSE06": "One C lies on a 4-fold site of Si, with 4 C at 1.63 to 1.68 Å. One Ga lies on a 4-fold site of Si, with 4 C at 2.00 to 2.03 Å. Those two atoms are 3.05 Å apart.", "relaxation_energy_eV": {"HSE06": 0.48, "DD-r²SCAN": 0.52, "HISS": 0.67, "r²SCAN": 0.26}, "phonon_energy_meV": {"HSE06": 54, "DD-r²SCAN": 54, "HISS": 52, "r²SCAN": 57}, "Huang_Rhys_factor": {"HSE06": 7.9, "DD-r²SCAN": 8.6, "HISS": 12.0, "r²SCAN": 3.7}}], "electron_capture": {"reaction": "C_Si–Ga_Si(0) + e⁻ → C_Si–Ga_Si(-1)", "centre": "neutral", "energy_released_eV": {"HSE06": 2.68, "DD-r²SCAN": 2.89, "HISS": 2.98, "r²SCAN": 2.38}, "barrier_rests_on_an_extended_curve_in": "r²SCAN", "Marcus's_barrier_eV": {"HSE06": "over 2.5", "DD-r²SCAN": "over 2.5", "HISS": "over 2.5", "r²SCAN": "over 2.5"}, "emitted_light_eV": {"HSE06": 2.2, "DD-r²SCAN": 2.37, "HISS": 2.31, "r²SCAN": 2.12}, "its_width_at_0_K_eV": {"HSE06": 0.43, "DD-r²SCAN": 0.44, "HISS": 0.47, "r²SCAN": 0.36}, "absorbed_light_that_frees_the_carrier_eV": {"HSE06": 2.99, "DD-r²SCAN": 3.22, "HISS": 3.46, "r²SCAN": 2.52}, "doubts_on_the_cross_section": "In HSE06 the capture releases over three times its relaxation energy, where one vibration gives far too little, and other routes usually take over.", "direct_multiphonon_cross_section_at_300_K_cm²": {"HSE06": "under 1e-24", "DD-r²SCAN": "under 1e-24", "HISS": "under 1e-24", "r²SCAN": "under 1e-24"}, "in_HSE06": {"coupling_eV_per_u½Å": 0.011, "coupling_taken_at": "C_Si–Ga_Si(-1)", "Sommerfeld_factor_at_300_K": 1.0}}, "hole_capture": {"reaction": "C_Si–Ga_Si(-1) + h⁺ → C_Si–Ga_Si(0)", "centre": "attractive", "energy_released_eV": {"HSE06": 0.46, "DD-r²SCAN": 0.62, "HISS": 0.7, "r²SCAN": 0.23}, "barrier_rests_on_an_extended_curve_in": "HSE06, DD-r²SCAN, HISS and r²SCAN", "barrier_on_the_curves_eV": {"HSE06": 0.03, "HISS": 0.04, "r²SCAN": 0.02}, "Marcus's_barrier_eV": {"HSE06": 0.0, "DD-r²SCAN": 0.02, "HISS": 0.01, "r²SCAN": 0.0}, "emitted_light_eV": {"HSE06": 0.15, "DD-r²SCAN": 0.28, "HISS": 0.22, "r²SCAN": 0.09}, "absorbed_light_that_frees_the_carrier_eV": {"HSE06": 0.94, "DD-r²SCAN": 1.13, "HISS": 1.37, "r²SCAN": 0.49}, "doubts_on_the_cross_section": "A value over 2.6e-14 cm² passes what s-wave scattering allows at 300 K, so it only shows that the capture is very fast.", "direct_multiphonon_cross_section_at_300_K_cm²": {"HSE06": 9.3e-13, "DD-r²SCAN": 3.5e-13, "HISS": 1.1e-12, "r²SCAN": 5.4e-13}, "its_range_among_the_hybrids_in_decades": 0.5, "in_HSE06": {"coupling_eV_per_u½Å": 0.14, "coupling_taken_at": "C_Si–Ga_Si(0)", "Sommerfeld_factor_at_300_K": 13.0, "coefficient_at_300_K_cm³_per_s": 8.5e-06, "cross_section_cm²": {"150 K": 1.8e-12, "450 K": 6.6e-13}, "its_activation_energy_near_300_K_eV": -0.02}}, "agreement_between_methods": {"the_level_lies": {"in the gap's lower half": "HSE06, DD-r²SCAN, HISS and r²SCAN"}, "the_lower_barrier_on_the_curves_is": {"the hole's": "HSE06, DD-r²SCAN, HISS and r²SCAN"}, "the_electron's_capture_is": {"inverted": "HSE06, DD-r²SCAN, HISS and r²SCAN"}, "the_hole's_capture_is": {"inverted": "HSE06, DD-r²SCAN, HISS and r²SCAN"}, "range_of_λ_among_the_hybrids_as_percent_of_its_mean": 39}, "atoms_in_HSE06": {"orbital_that_takes_the_carrier": "By Löwdin's projections at x = 0.5 and one k-point, which can make like atoms differ, it has 32% on C2 (mostly p), 9% on Ga1 (mostly p), 6% on C6 (mostly p), 6% on C7 (mostly p) and 5% on C9 (mostly p), and 8% on the half of the atoms that is furthest from the defect.", "bonds_and_near_distances_that_change_most_Å_from_0_to_-1": ["C2–Ga1 2.219 → 2.026", "C8–Ga1 1.973 → 2.021", "C2–Si2 1.934 → 1.889", "C2–Si3 1.935 → 1.890", "C2–C1 1.588 → 1.625", "Si1–C6 1.873 → 1.843"], "columns": "atom | place at x = 0, in Å from the defect's middle | move to x = 1, in Å | moments at x = 0 and 1, in μB | Bader charges likewise", "nearest_atoms": ["C1 | 0.00 -0.92 -1.28 | 0.00 -0.02 0.02 | 0.02 0.00 | 0.10 0.10", "Ga1 | 0.00 0.92 1.28 | 0.00 -0.09 -0.06 | 0.09 0.00 | 1.29 1.31", "C2 | 0.00 -1.07 0.30 | 0.00 0.06 0.06 | 0.37 0.00 | -1.57 -1.86", "C3 | 1.36 -0.14 -1.82 | 0.00 0.00 0.01 | 0.01 0.00 | -2.08 -2.10", "C4 | -1.36 -0.14 -1.82 | 0.00 0.00 0.01 | 0.01 0.00 | -2.08 -2.10", "C5 | 0.00 -2.51 -1.84 | 0.00 0.01 0.00 | 0.04 0.00 | -2.08 -2.11", "C6 | 1.63 1.78 0.59 | 0.00 0.03 0.01 | 0.05 0.00 | -2.59 -2.66", "C7 | -1.63 1.78 0.59 | 0.00 0.02 0.01 | 0.05 0.00 | -2.59 -2.66", "C8 | 0.00 0.85 3.25 | 0.00 0.00 -0.01 | 0.02 0.00 | -2.61 -2.65", "Si1 | 1.55 3.52 1.25 | 0.00 0.00 0.00 | 0.01 0.00 | 2.85 2.86", "Si2 | 1.55 -1.79 1.20 | -0.05 0.00 -0.02 | 0.03 0.00 | 2.82 2.83", "Si3 | -1.55 -1.79 1.21 | 0.04 -0.01 -0.02 | 0.03 0.00 | 2.82 2.83", "C9 | 1.54 -3.58 0.62 | 0.01 -0.01 0.01 | 0.04 0.00 | -2.83 -2.88"]}, "curves_in_HSE06": {"columns": "x | Q in u½Å | the cell's energy in eV above its own minimum, of C_Si–Ga_Si(0) | of C_Si–Ga_Si(-1). Brackets mark a point that the curve leaves out, as one charge's electrons are changing their state there or before it, and a dash one that wasn't obtained.", "points": ["-3.26 | -3.65 | 2.585 | 5.251", "-2.37 | -2.65 | 1.390 | 3.535", "-1.54 | -1.72 | 0.597 | 2.162", "-0.76 | -0.85 | 0.145 | 1.115", "0.00 | 0.00 | 0.000 | 0.390", "0.25 | 0.28 | 0.015 | 0.225", "0.50 | 0.56 | 0.060 | 0.103", "0.75 | 0.84 | 0.131 | 0.027", "1.00 | 1.12 | 0.221 | 0.000", "2.11 | 2.36 | – | 0.631", "2.60 | 2.91 | – | 1.436", "3.08 | 3.44 | – | 2.646"]}, "host_crystal": {"primitive_cell_Å": ["3.0779 0.0000 0.0000", "-1.5390 2.6655 0.0000", "0.0000 0.0000 10.0772"], "supercell_matrix": [[0, 4, 0], [2, -1, -1], [-5, -2, 0]], "nearest_image_Å": 12.3, "means_over_directions_in_r²SCAN": {"optical_permittivity": 6.64, "static_permittivity": 10.0, "mean_longitudinal_optical_phonon_meV": 121}, "masses_of_one_band_and_valley_in_HSE06": {"electron": {"density_of_states": 0.35, "harmonic_mean": 0.34}, "hole": {"density_of_states": 1.6, "harmonic_mean": 0.68}}}, "run_times": ["HSE06 relaxation and search for lower electronic states in our DFT code, 3 runs (160 atoms): 20 to 25 s each on one H100.", "HSE06 in our DFT code: both charges' relaxations, the points of both curves, and the searches for lower electronic states (160 atoms): 156 s on one H100.", "HSE06 relaxation of the perfect supercell, and band edges in the primitive cell, in our DFT code (160 atoms): 12 s on one H200.", "HSE06 electron–phonon couplings with the band edges in our DFT code (160 atoms): 106 s on one H100.", "DD-r²SCAN in our DFT code: both charges' relaxations, the points of both curves, and the searches for lower electronic states (160 atoms): 186 s on one H100.", "DD-r²SCAN relaxation of the perfect supercell, and band edges in the primitive cell, in our DFT code (160 atoms): 15 s on one H100.", "HISS in our DFT code: both charges' relaxations, the points of both curves, and the searches for lower electronic states (160 atoms): 223 s on one H100.", "HISS relaxation of the perfect supercell, and band edges in the primitive cell, in our DFT code (160 atoms): 33 s on one H200.", "r²SCAN in our DFT code: both charges' relaxations, the points of both curves, and the searches for lower electronic states (160 atoms): 987 s on 32 vCPUs (AMD EPYC 9755).", "r²SCAN relaxation of the perfect supercell, and band edges in the primitive cell, in our DFT code (160 atoms): 17 s on 32 vCPUs (AMD EPYC)."]}